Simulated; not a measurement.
{"material": "amorphous Al₂Zn₂O₅ on 4H-SiC", "family": "amorphous insulators on GaN and silicon carbide", "design": {"channel": "4H-SiC", "host": "Al", "guest": "Zn", "share": 0.5, "nitrogen": 0}, "what": "one cell of amorphous Al₂Zn₂O₅", "formula": "Al30Zn30O75", "method": "Quenched from the melt with the learned potential PET-MAD, which also gave the vibrations, and relaxed with its cell in r²SCAN (our DFT code). The gap with vibrations is from one snapshot, so its difference from the gap at rest is noisy. A gap is at Γ. It passes over one filled level for every 20 anions, and up to as many empty ones that are spread over fewer than ten atoms. The optical permittivity is from r²SCAN in VASP.", "check_against_measurements": {"summary": "Barriers for holes were compared with 18 photoemission values from three groups, mostly of simple oxides on GaN. A change of insulator within one group's values was 0.63 eV off, against 1.03 eV for predicting no change, but among the metal oxides alone it was hardly better than predicting no change. Barriers for electrons failed the same check (1.6 eV off, no better than no change), and oxynitrides, the interface's own dipole and the other properties are unchecked.", "properties": {"barrier for holes": {"bar": "missed, with an error in a change of 0.63 eV, where 0.5 was allowed and predicting no change gives 1.03", "least_change_taken_as_resolved": "0.65 eV"}}, "failed": {"barrier for electrons": "an error in a change of 1.63 eV, against a bar of 0.50 and 1.60 for predicting no change"}}, "known_limit": "Against 12 measured cases on GaN and SiC, ten of this method's conduction edges were within about 0.8 eV, as often high as low. MgO's was about 3 eV too low, and that of an oxide of Al and Ti 1.5 eV too high. So a change in the barrier for electrons between insulators was no better than predicting none.", "caveats": ["By our own rule, a cell is partly crystallised if its cations' strongest Bragg peak is over half a perfect crystal's. Glassy ones have 0.15 to 0.4 of it, and some lie between.", "The hybrid's gaps of these glasses can miss those of real films by about 2 eV either way. Silica's is 9.9 eV against a measured 8.9 (Afanas'ev and Stesmans, 2000), and MgO's barriers on GaN are 2.3 eV for holes and 0.1 for electrons, against a measured 1.2 and 2.8 (Supardan and colleagues, 2019)."], "quench_ps": 14.7, "partly_crystallised": false, "density_g_cm3": 3.746, "optical_permittivity_zz": 2.997, "gap_ev": {"r2scan": 2.68, "hse06": 3.897, "dielectric_dependent_pbe0": 5.467, "dielectric_dependent_pbe0_with_vibrations": 5.073}, "cations": {"Al": {"anions_around": 4.133, "median_bond_angstrom": 1.773}, "Zn": {"anions_around": 3.833, "median_bond_angstrom": 1.977}}, "largest_force_left_ev_angstrom": 0.034, "structure_from_learned_potential": {"lattice_angstrom": [[12.061, 0.0, 0.0], [0.0, 12.061, 0.0], [0.0, 0.0, 12.061]], "sites_fractional": [["Zn", 0.6403, 0.8701, 0.5158], ["O", 0.1377, 0.9867, 0.8845], ["O", 0.9297, 0.7659, 0.1163], ["Zn", 0.961, 0.9441, 0.3591], ["Al", 0.545, 0.2532, 0.7906], ["O", 0.3346, 0.7016, 0.6598], ["O", 0.8227, 0.2388, 0.2978], ["O", 0.0381, 0.9403, 0.5062], ["O", 0.3048, 0.5847, 0.1359], ["O", 0.7978, 0.3642, 0.5418], ["Zn", 0.9227, 0.0532, 0.543], ["O", 0.1478, 0.0935, 0.6614], ["Zn", 0.3713, 0.1326, 0.9354], ["Al", 0.9558, 0.2124, 0.3389], ["Al", 0.7731, 0.4967, 0.5818], ["O", 0.464, 0.1874, 0.0702], ["Zn", 0.5627, 0.4351, 0.4888], ["Zn", 0.9269, 0.6009, 0.1939], ["Zn", 0.4347, 0.6647, 0.5372], ["O", 0.8258, 0.5824, 0.474], ["Zn", 0.8528, 0.105, 0.9699], ["Zn", 0.5752, 0.4799, 0.7643], ["O", 0.1356, 0.3868, 0.0823], ["O", 0.1515, 0.709, 0.124], ["Zn", 0.3105, 0.417, 0.1384], ["Al", 0.9942, 0.0509, 0.1483], ["O", 0.5523, 0.5899, 0.141], ["Al", 0.7284, 0.6146, 0.3709], ["Zn", 0.5905, 0.0199, 0.8855], ["O", 0.5821, 0.5993, 0.8654], ["Al", 0.0144, 0.8518, 0.6208], ["O", 0.2628, 0.7116, 0.3229], ["O", 0.7778, 0.6115, 0.2352], ["O", 0.455, 0.3628, 0.7406], ["O", 0.9945, 0.3583, 0.6654], ["Al", 0.7369, 0.2421, 0.1839], ["O", 0.8473, 0.5371, 0.706], ["Zn", 0.4127, 0.6867, 0.1992], ["O", 0.3883, 0.7294, 0.0031], ["O", 0.511, 0.9572, 0.0123], ["O", 0.0896, 0.9453, 0.1073], ["Al", 0.1106, 0.4438, 0.6239], ["O", 0.4299, 0.0917, 0.2734], ["O", 0.4062, 0.4362, 0.9962], ["O", 0.8272, 0.0107, 0.411], ["O", 0.2638, 0.2546, 0.1953], ["O", 0.0521, 0.5745, 0.2867], ["O", 0.8133, 0.3301, 0.8133], ["Zn", 0.8054, 0.8674, 0.0996], ["Al", 0.9065, 0.2822, 0.5719], ["Zn", 0.685, 0.6781, 0.1219], ["O", 0.6732, 0.8349, 0.1714], ["O", 0.8336, 0.16, 0.6298], ["Zn", 0.4807, 0.5802, 0.9915], ["Al", 0.1251, 0.2694, 0.1607], ["Al", 0.4414, 0.8514, 0.9381], ["O", 0.8025, 0.2324, 0.0543], ["Al", 0.7994, 0.1836, 0.7751], ["Al", 0.5784, 0.4683, 0.226], ["Zn", 0.3414, 0.3687, 0.8726], ["O", 0.7543, 0.7607, 0.7544], ["O", 0.007, 0.0863, 0.2843], ["O", 0.1803, 0.552, 0.947], ["Zn", 0.7438, 0.3353, 0.9576], ["O", 0.1318, 0.5801, 0.6931], ["O", 0.2261, 0.3604, 0.6428], ["O", 0.682, 0.982, 0.6199], ["Al", 0.8734, 0.6812, 0.7266], ["Al", 0.1953, 0.7018, 0.6324], ["O", 0.0498, 0.3159, 0.2845], ["O", 0.6523, 0.3625, 0.1528], ["O", 0.0215, 0.4687, 0.8555], ["Al", 0.6859, 0.1263, 0.5918], ["Al", 0.2451, 0.6692, 0.0147], ["O", 0.6733, 0.7457, 0.4035], ["Al", 0.0601, 0.8125, 0.1579], ["Al", 0.0646, 0.4722, 0.996], ["O", 0.0596, 0.8326, 0.3035], ["O", 0.9336, 0.947, 0.6974], ["O", 0.4118, 0.5176, 0.5032], ["O", 0.4861, 0.1275, 0.8288], ["O", 0.9685, 0.6862, 0.8365], ["O", 0.6258, 0.5075, 0.3594], ["Zn", 0.7781, 0.9271, 0.7378], ["Zn", 0.9855, 0.6241, 0.4864], ["O", 0.937, 0.7312, 0.6077], ["Zn", 0.4334, 0.8233, 0.7068], ["O", 0.9822, 0.2036, 0.4799], ["Al", 0.2015, 0.8674, 0.8272], ["Al", 0.9156, 0.4217, 0.7725], ["O", 0.7404, 0.0548, 0.8478], ["Zn", 0.4905, 0.1822, 0.3867], ["Zn", 0.409, 0.8757, 0.4066], ["Zn", 0.898, 0.6756, 0.9796], ["O", 0.4497, 0.3118, 0.4678], ["Al", 0.6565, 0.7255, 0.8585], ["O", 0.5986, 0.3392, 0.8984], ["O", 0.2637, 0.2358, 0.8663], ["Al", 0.0927, 0.4448, 0.3474], ["Al", 0.0997, 0.6151, 0.8372], ["O", 0.2924, 0.0613, 0.0603], ["Al", 0.1748, 0.8018, 0.3928], ["Zn", 0.5235, 0.3307, 0.0484], ["Al", 0.1586, 0.0402, 0.0176], ["O", 0.9473, 0.5379, 0.0495], ["O", 0.1811, 0.7397, 0.8917], ["O", 0.7423, 0.7291, 0.9787], ["O", 0.3456, 0.8927, 0.8316], ["Al", 0.7036, 0.0689, 0.356], ["O", 0.4482, 0.4055, 0.2348], ["Zn", 0.3757, 0.3853, 0.5989], ["O", 0.2295, 0.4718, 0.3077], ["Al", 0.6135, 0.8307, 0.2998], ["O", 0.4858, 0.8174, 0.5485], ["O", 0.654, 0.2097, 0.7068], ["O", 0.6386, 0.1553, 0.4586], ["O", 0.1264, 0.7203, 0.5052], ["O", 0.1439, 0.831, 0.6938], ["Zn", 0.5447, 0.0463, 0.1432], ["O", 0.0663, 0.4745, 0.4883], ["O", 0.4727, 0.8001, 0.284], ["O", 0.8703, 0.0089, 0.0917], ["Al", 0.1972, 0.6113, 0.2406], ["O", 0.6315, 0.5052, 0.6168], ["O", 0.6087, 0.955, 0.3732], ["Al", 0.3552, 0.1503, 0.1634], ["Zn", 0.1866, 0.0067, 0.5424], ["Zn", 0.3687, 0.4267, 0.3708], ["O", 0.5501, 0.8261, 0.8376], ["O", 0.26, 0.9137, 0.4423], ["Zn", 0.2097, 0.2212, 0.7211], ["Zn", 0.0344, 0.0547, 0.7742], ["O", 0.0751, 0.1533, 0.0786], ["O", 0.931, 0.1509, 0.8397], ["O", 0.6652, 0.1162, 0.2198]]}, "structure_after_r2scan": {"lattice_angstrom": [[12.219, -0.145, -0.35], [-0.145, 11.912, -0.14], [-0.35, -0.14, 12.105]], "sites_fractional": [["Zn", 0.6242, 0.8664, 0.5113], ["O", 0.1373, 0.9879, 0.8874], ["O", 0.9312, 0.7626, 0.1183], ["Zn", 0.9575, 0.9472, 0.3579], ["Al", 0.5477, 0.2467, 0.7834], ["O", 0.3273, 0.699, 0.6606], ["O", 0.8395, 0.2627, 0.2896], ["O", 0.033, 0.9346, 0.5086], ["O", 0.3065, 0.5892, 0.1434], ["O", 0.7939, 0.3618, 0.5435], ["Zn", 0.9255, 0.0543, 0.546], ["O", 0.1321, 0.0955, 0.6629], ["Zn", 0.3726, 0.1238, 0.9277], ["Al", 0.9635, 0.2186, 0.3396], ["Al", 0.7687, 0.4952, 0.5823], ["O", 0.4629, 0.1922, 0.0631], ["Zn", 0.5557, 0.4381, 0.4818], ["Zn", 0.9279, 0.5989, 0.1983], ["Zn", 0.4188, 0.6587, 0.5387], ["O", 0.821, 0.5813, 0.479], ["Zn", 0.852, 0.104, 0.9727], ["Zn", 0.5797, 0.474, 0.7569], ["O", 0.1386, 0.3883, 0.086], ["O", 0.1632, 0.7211, 0.1338], ["Zn", 0.312, 0.4212, 0.121], ["Al", 0.9981, 0.0511, 0.1503], ["O", 0.5585, 0.5836, 0.131], ["Al", 0.7272, 0.6149, 0.3713], ["Zn", 0.5935, 0.0183, 0.8822], ["O", 0.581, 0.5987, 0.8568], ["Al", 0.0103, 0.8534, 0.6253], ["O", 0.2593, 0.7223, 0.3468], ["O", 0.7833, 0.6112, 0.2417], ["O", 0.4575, 0.3537, 0.7292], ["O", 0.9934, 0.3614, 0.6671], ["Al", 0.7423, 0.2474, 0.1831], ["O", 0.8451, 0.5374, 0.7091], ["Zn", 0.4356, 0.6788, 0.1797], ["O", 0.3938, 0.7278, 0.004], ["O", 0.5182, 0.9609, 0.0101], ["O", 0.0899, 0.9462, 0.1093], ["Al", 0.1087, 0.4449, 0.6264], ["O", 0.4396, 0.0936, 0.2605], ["O", 0.4057, 0.4379, 0.9848], ["O", 0.8301, 0.0163, 0.4084], ["O", 0.2712, 0.257, 0.1975], ["O", 0.0621, 0.5775, 0.2815], ["O", 0.8154, 0.3308, 0.8145], ["Zn", 0.8041, 0.8636, 0.1027], ["Al", 0.9028, 0.2821, 0.5704], ["Zn", 0.6931, 0.672, 0.1223], ["O", 0.6752, 0.8291, 0.1739], ["O", 0.8342, 0.1603, 0.6314], ["Zn", 0.4842, 0.5795, 0.9756], ["Al", 0.1325, 0.2729, 0.1676], ["Al", 0.4455, 0.8508, 0.9375], ["O", 0.7957, 0.2313, 0.0517], ["Al", 0.8013, 0.1825, 0.7762], ["Al", 0.5777, 0.4643, 0.2214], ["Zn", 0.3527, 0.3637, 0.8536], ["O", 0.7532, 0.761, 0.7583], ["O", 0.0081, 0.0887, 0.287], ["O", 0.1724, 0.5593, 0.9618], ["Zn", 0.7488, 0.3394, 0.9548], ["O", 0.1262, 0.5817, 0.7014], ["O", 0.2263, 0.3658, 0.6458], ["O", 0.6803, 0.9796, 0.6146], ["Al", 0.8713, 0.6839, 0.7332], ["Al", 0.1877, 0.7022, 0.6393], ["O", 0.0652, 0.3162, 0.2909], ["O", 0.6516, 0.3621, 0.1505], ["O", 0.02, 0.4714, 0.8604], ["Al", 0.6879, 0.1247, 0.5888], ["Al", 0.2469, 0.6765, 0.0236], ["O", 0.6679, 0.7438, 0.401], ["Al", 0.0622, 0.8134, 0.1614], ["Al", 0.0612, 0.4734, 0.003], ["O", 0.0551, 0.8362, 0.3054], ["O", 0.9305, 0.9496, 0.6962], ["O", 0.4094, 0.5103, 0.5], ["O", 0.4872, 0.123, 0.8252], ["O", 0.9684, 0.6898, 0.8455], ["O", 0.6243, 0.5057, 0.3566], ["Zn", 0.7779, 0.927, 0.734], ["Zn", 0.977, 0.6203, 0.4986], ["O", 0.933, 0.7302, 0.6174], ["Zn", 0.429, 0.8239, 0.7048], ["O", 0.98, 0.2068, 0.4825], ["Al", 0.2032, 0.8711, 0.8323], ["Al", 0.9151, 0.4225, 0.7721], ["O", 0.7407, 0.0527, 0.8452], ["Zn", 0.498, 0.1773, 0.383], ["Zn", 0.3816, 0.8405, 0.3967], ["Zn", 0.8969, 0.6707, 0.9819], ["O", 0.4464, 0.3047, 0.4607], ["Al", 0.6566, 0.7268, 0.8568], ["O", 0.6023, 0.342, 0.8911], ["O", 0.2693, 0.2321, 0.8617], ["Al", 0.1005, 0.4531, 0.351], ["Al", 0.0964, 0.6168, 0.8457], ["O", 0.2941, 0.0613, 0.0557], ["Al", 0.1599, 0.8053, 0.4066], ["Zn", 0.5276, 0.3325, 0.035], ["Al", 0.1575, 0.0409, 0.0227], ["O", 0.9414, 0.5304, 0.0522], ["O", 0.185, 0.744, 0.8975], ["O", 0.7429, 0.727, 0.9808], ["O", 0.3468, 0.8946, 0.8329], ["Al", 0.7041, 0.0661, 0.3555], ["O", 0.4462, 0.4075, 0.2248], ["Zn", 0.3704, 0.3792, 0.5882], ["O", 0.2348, 0.4815, 0.3178], ["Al", 0.6097, 0.8292, 0.2961], ["O", 0.4758, 0.8112, 0.5469], ["O", 0.6551, 0.2048, 0.7051], ["O", 0.6452, 0.1578, 0.4548], ["O", 0.1145, 0.7177, 0.5116], ["O", 0.1414, 0.8335, 0.6987], ["Zn", 0.5464, 0.0537, 0.1416], ["O", 0.0651, 0.4764, 0.4895], ["O", 0.4693, 0.7963, 0.2779], ["O", 0.8728, 0.0057, 0.0916], ["Al", 0.2076, 0.6184, 0.249], ["O", 0.6313, 0.5029, 0.614], ["O", 0.6099, 0.9549, 0.3691], ["Al", 0.3605, 0.1569, 0.1562], ["Zn", 0.1827, 0.0068, 0.5521], ["Zn", 0.3677, 0.4113, 0.3573], ["O", 0.5493, 0.8258, 0.8378], ["O", 0.2539, 0.9151, 0.4567], ["Zn", 0.2022, 0.2247, 0.7192], ["Zn", 0.0312, 0.0583, 0.7819], ["O", 0.0781, 0.1538, 0.0839], ["O", 0.9303, 0.1515, 0.8476], ["O", 0.6742, 0.1201, 0.2213]]}, "run_times": ["r²SCAN and HSE06 on the channel's crystal in our DFT code (8 atoms): 8 s on 16 vCPUs (Intel Xeon).", "melt, quench and vibrations of the glass with PET-MAD, 6 runs (135 atoms): 1,698 to 4,208 s each on 4 vCPUs (AMD EPYC, Intel Xeon).", "r²SCAN relaxation of the glass in our DFT code, 6 runs (135 atoms): 118 to 865 s each on 16 vCPUs (AMD EPYC, Intel Xeon).", "levels of the glass in our DFT code, once with HSE06 and twice with dielectric-dependent PBE0, 6 runs (135 atoms): 339 to 530 s each on 16 vCPUs (AMD EPYC).", "melt and quench of the insulator on the channel with PET-MAD, 10 runs (306 atoms): 753 to 2,577 s each on 16 vCPUs (AMD EPYC, Intel Xeon).", "r²SCAN relaxation of the stack in our DFT code, 10 runs (402 atoms): 156 to 491 s each on 16 vCPUs (AMD EPYC, Intel Xeon)."]}